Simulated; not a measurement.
{"formula": "LiMnPO4", "space_group": "Pnma", "property": "band gap", "method": {"name": "HSE06, without phonons or spin–orbit coupling", "program": "dft", "known_error": "We have no test on such salts of divalent manganese, and in our tests on ten ionic halides without moments, to which it gave 4 to 6 eV, HSE06 was 1.1 to 2.6 eV narrower than the measured band gap."}, "notes": ["Excitations within a partly filled d shell can absorb light far below this gap.", "Coordinates of k are in the reciprocal axes of the conventional cell.", "The remaining notes are on the crystal's structure and ground state.", "r²SCAN+U can choose the wrong magnetic order, or give one to a crystal that really has none."], "values": {"band_gap_eV": 5.35, "gap_type": "indirect", "valence_top_at": "zone-boundary point k = (0, 0.5, 0)", "conduction_bottom_at": "Γ", "least_direct_gap_eV": 5.52, "least_direct_gap_at": "Γ", "sizes_of_the_largest_moments_within_atomic_spheres_μB": {"Mn": 4.25}}, "measured": ["Measured: ordered moment 4.29 μB (olivine, for Mn).", "Measured: ordered moment 4.29 μB (for Mn)."], "structure": {"cell": {"a": 10.44, "b": 6.105, "c": 4.728}, "sites": [["Li", "4a", 0, 0, 0], ["Mn", "4c", 0.2192, 0.25, 0.47], ["P", "4c", 0.4091, 0.25, 0.9087], ["O", "4c", 0.046, 0.25, 0.7141], ["O", "4c", 0.4054, 0.25, 0.2311], ["O", "8d", 0.1603, 0.549, 0.2762]], "relaxed_in": "r²SCAN+U (U = 1.7 eV on Mn)", "starting_structure": "a measured one from the Crystallography Open Database"}, "ground_state": {"method": "r²SCAN+U", "program": "dft", "energy_above_hull_meV_per_atom": 0, "band_gap_eV": 4.3, "magnetic_order": "antiferromagnetic"}, "run_times": {"this_property": ["HSE06 single point with band energies (28 atoms, 16 k-points, bands at 4 k-points, spin-polarised): 64 s on 16 vCPUs (AMD EPYC)."]}}